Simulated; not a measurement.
{"formula": "W2C", "space_group": "P-31m", "property": "Raman spectrum", "method": {"name": "harmonic modes at Γ, from force constants by perturbation theory in r²SCAN", "program": "The DFT code, with our own scripts for the modes and their symmetries", "known_error": "In our tests on 8 metals, half of 23 measured Raman lines were met within 2.1%, but three were 13 to 15% off."}, "notes": ["Only a few kinds of bond are examined in naming a mode's motion, so it may also stretch others.", "The lines' areas aren't calculated.", "The k-points can move a metal's low modes far: in our tests a denser mesh raised one by half in one metal, and made a large imaginary one real in another.", "The values leave out spin–orbit coupling."], "caution": "Some of these results are doubtful; see the notes after them.", "values": {"lines_allowed_by_symmetry": 6, "strongest_line_cm-1": null, "strongest_line_percent_of_area": null, "strongest_line_efficiency_1e-9_per_cm_per_sr": null, "total_efficiency_1e-9_per_cm_per_sr": null, "lines": [{"frequency_cm-1": 100, "symmetry": "Eg", "kinetic_energy_and_motion": "W 100%"}, {"frequency_cm-1": 121, "symmetry": "A1g", "kinetic_energy_and_motion": "W 100%"}, {"frequency_cm-1": 134, "symmetry": "Eg", "kinetic_energy_and_motion": "W 100%"}, {"frequency_cm-1": 163, "symmetry": "Eg", "kinetic_energy_and_motion": "W 98%"}, {"frequency_cm-1": 244, "symmetry": "A1g", "kinetic_energy_and_motion": "W 100%"}, {"frequency_cm-1": 691, "symmetry": "Eg", "kinetic_energy_and_motion": "C 98%; stretches W–C"}], "optical_modes_by_where_symmetry_allows_them": {"Raman": "2A1g + 4Eg", "infrared": "3A2u + 4Eu", "neither Raman nor infrared": "A1u + 2A2g"}}, "structure": {"cell": {"a": 5.226, "c": 4.744}, "sites": [["W", "6k", 0.3321, 0, 0.2476], ["C", "1a", 0, 0, 0], ["C", "2d", "1/3", "2/3", 0.5]], "relaxed_in": "r²SCAN", "starting_structure": "a calculated one from the Open Quantum Materials Database"}, "ground_state": {"method": "r²SCAN", "program": "dft", "energy_above_hull_meV_per_atom": 127, "magnetic_order": "none"}, "notes_on_the_results": {"notes": ["In r²SCAN the crystal has no gap, so any laser would be in resonance.", "A separate calculation of its harmonic spectrum, by frozen waves, found no imaginary mode at its own wavevectors.", "The remaining notes are on the crystal's structure and ground state.", "Another structure of this formula, one from the Materials Project in space group Pbcn, lies 16 meV per atom below the crystal."]}, "run_times": {"this_property": ["r²SCAN DFPT Γ-point phonons with their ground state (9 atoms, 1,100 k-points): 8.6 min on 16 vCPUs (AMD EPYC)."]}}